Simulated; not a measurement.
{"formula": "AgAlGe2O6", "space_group": "C2/c", "property": "point defect", "of": {"defect": "O vacancy", "site": ["O", "8f", 0.1233, 0.1125, 0.6932]}, "method": {"name": "r²SCAN supercell at one k-point, searched from several starting structures in PBEsol, corrected for its size, and set against HSE06's band edges", "program": "VASP 6.6.1, with our DFT code for the band edges and the permittivity, and pydefect 0.10.1 for the correction", "known_error": "Seven anion vacancies' levels were 0.6 eV from measured ones on average; formation energies were 0.5 eV off for Schottky and Frenkel pairs, nearly all in halides, and a like calculation of neutral oxygen vacancies was 0.8 eV off."}, "notes": ["The remaining notes are on the crystal's structure and ground state.", "r²SCAN puts Cu's and Ag's filled d levels too high, so such a compound's gap is typically 0.8 to 1.5 eV too narrow, and can close."], "caution": "Some of these results are doubtful; see the notes after them.", "values": {"host_band_gap_eV": 3.24, "stable_charges": [0], "further_charges_may_be_stable": true, "transition_levels": [], "formation_energy_with_fermi_level_at_valence_band_top_eV": {"0": 2.86}, "formation_energy_with_fermi_level_in_mid_gap_eV": 2.86, "growth_for_these_energies": {"chemical_potentials_from_elements_at_0_K_eV": {"O": -0.82}, "in_equilibrium_with": ["the phases into which the crystal would decompose, in its place", "elemental Ag", "solid GeO₂ from the Materials Project", "solid AgAlO₂ from the Materials Project", "solid Al₂GeO₅ (structure by analogy)"]}}, "structure": {"cell": {"a": 9.997, "b": 10.932, "c": 5.432, "beta": 112.04}, "sites": [["Ag", "4e", 0, 0.0978, 0.25], ["Al", "4e", 0, 0.7855, 0.25], ["Ge", "8f", 0.1907, 0.417, 0.1875], ["O", "8f", 0.0928, 0.2894, 0.045], ["O", "8f", 0.1233, 0.1125, 0.6932], ["O", "8f", 0.1537, 0.4577, 0.4688]], "relaxed_in": "r²SCAN", "starting_structure": "a calculated one from the Alexandria database"}, "ground_state": {"method": "r²SCAN", "program": "our DFT code", "energy_above_hull_meV_per_atom": 75, "magnetic_order": "none"}, "notes_on_the_results": {"notes": ["Charges from +2 to 0 were calculated, in a supercell of 80 atoms whose images lie 10.2 Å apart. There, at one mean-value k-point, away from Γ, VASP relaxed eight defect structures with PBEsol, and then, with r²SCAN, the best at each charge that the defect held. A relaxation stops, often at its first step in the second functional, once it is predicted to gain under 4 meV more in the first or 8 meV in the second, and that gain is counted. One that runs out of steps may have up to 50 meV left. The size correction (after Kumagai and Oba) uses a static permittivity of 6.1 to 8.9 by axis. Of three sites it is on the one that is lowest at a charge of +2, by 0.50 and 1.12 eV in PBEsol. Its other charges were started only there, and on another site its levels may differ.", "Aligned by the mean electrostatic potential, HSE06's valence-band top lies 0.90 eV below r²SCAN's, and its conduction-band bottom 0.40 eV above r²SCAN's, whose gap is 1.94 eV with the supercell's settings. Unless it is said below, a deep level stays put while those edges move, so its depth changes by that edge's shift.", "The defect is neutral at every Fermi level, with no level in the gap.", "At a charge of 0, one Ag atom nearby moves 1.0 Å towards the site, and then has 3 O at 2.35 to 2.54 Å, 1 Ge at 2.61 Å, 1 Ag at 2.70 Å and 1 Al at 2.85 Å, while one other Ag atom moves 0.9 Å towards the site.", "By these energies the crystal can't form from O₂ at 1000 K and 1 bar (−1.10 eV for O), so, of the growths that its competing phases allow, the one that needs the least of that gas is taken, whether or not it is the best. These energies put the crystal 75 meV per atom above its competing phases of other formulas, so it is taken as level with them, which narrows the chemical potentials' range or fixes them.", "No run was made at a negative charge, since the search stops where PBEsol shows no level of the defect's own for more electrons, so such a state isn't ruled out.", "No growth is in equilibrium with so unstable a crystal. Its own atoms' chemical potentials are on average 0.07 eV higher than those that are used, and one element's may be many times that, which would shift the formation energies, but not the levels.", "Only the nearest neighbours are listed, so longer bonds may be left out. HSE06 often makes so wide a gap too narrow, by a few tenths of an eV or, in the widest, by over 2 eV, so levels may lie further from one edge or both than is given, and one just inside the true gap may be missed. The edges' error also passes into the formation energies of charged states, and of those with a shallow or localised carrier."]}, "run_times": {"this_property": ["Our DFT code, r²SCAN single point (20 atoms, 36 k-points): 11 s on 4 vCPUs (AMD EPYC).", "Our DFT code, HSE06 single point with band energies (20 atoms, 36 k-points, bands at 1 k-point): 84 s on 16 vCPUs (AMD EPYC).", "Our DFT code, r²SCAN single point with band energies (20 atoms, 75 k-points, bands at 4 k-points): 15 s on 4 vCPUs (AMD EPYC).", "Our DFT code, r²SCAN DFPT Γ-point phonons, permittivity and Born charges with their ground state (20 atoms, 60 k-points, further k-points of its own for the field's response): 91 s on 16 vCPUs (AMD EPYC).", "pydefect, finite-size charge corrections, 5 runs: 2 to 3 s each on 4 vCPUs (AMD EPYC), summing to 11 s.", "Its runs, timed or not, include those on the perfect crystal, and any on an element, but not those behind its hull of competing phases."]}}